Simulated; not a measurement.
{"formula": "VCo6Ga", "space_group": "P4/mmm", "property": "magnetic ground state among collinear orders", "method": {"name": "r²SCAN", "program": "dft", "known_error": "On metals of V to Ni other than oxides and halides in our tests, it told rightly whether a magnet has a net moment or is an antiferromagnet in 82 of 96, made strong magnets' net moments 14% too large on average, and gave moments to 13 of 22 that have no magnetic order. Its competing phases and elements may have used any of our builds. Put on one zero, their energies agreed within 0.13 meV per atom in nine of ten, but about one magnetic run in fifty ended in another state."}, "notes": ["The moments are spins alone, and a site's is that within a sphere whose radius is about 0.4 of its atom's shortest bond.", "A label such as Co1 counts that element's sites, in the structure's order.", "Moments that are too large can reverse the polarisation's sign, as they do in iron.", "r²SCAN puts the magnetic metals Cr, Fe and Co too low in energy beside many of their compounds, so one that has been made can seem unstable, most of all where that element is among its competing phases.", "In our tests r²SCAN made most magnetic metals' net moments too large, a few by over half. A weak moment can be several times too large, and even a large one may not be real."], "caution": "Some of these results are doubtful; see the notes after them.", "values": {"magnetic_order": "ferrimagnetic", "kind_of_order_is_decided_in_this_method": true, "net_moment_μB_per_formula_unit": 6.73, "magnetisation_T": 0.87, "site_moments_μB": {"V": -1.4, "Co1": 1.42, "Co2": 1.59, "Co3": 1.46, "Ga": -0.05}, "spin_polarisation_at_fermi_level_percent": -60, "list_of_orders": [{"order": "the ground state's order (spins opposed in all of the Co3–V pairs at 2.49 Å, none of the Co1–Co3 pairs at 2.49 Å, none of the Co2–Co3 pairs at 2.54 Å and none of the Co1–Co2 pairs at 3.55 Å)", "energy_meV_per_magnetic_atom": 0}, {"order": "spins opposed in all of the Co3–V pairs at 2.49 Å, none of the Co1–Co3 pairs at 2.49 Å, all of the Co2–Co3 pairs at 2.54 Å and all of the Co1–Co2 pairs at 3.55 Å", "energy_meV_per_magnetic_atom": 48}, {"order": "spins opposed in half of the Co3–V pairs at 2.49 Å, half of the Co1–Co3 pairs at 2.49 Å, half of the Co2–Co3 pairs at 2.54 Å and none of the Co1–Co2 pairs at 3.55 Å (0.3 μB on V)", "energy_meV_per_magnetic_atom": 63}]}, "structure": {"cell": {"a": 3.568, "c": 7.095}, "sites": [["V", "1a", 0, 0, 0], ["Co", "1c", 0.5, 0.5, 0], ["Co", "1d", 0.5, 0.5, 0.5], ["Co", "4i", 0, 0.5, 0.2457], ["Ga", "1b", 0, 0, 0.5]], "relaxed_in": "r²SCAN", "starting_structure": "a guess, made by putting other elements into another crystal's structure, and relaxing or resizing it with learned potentials"}, "ground_state": {"method": "r²SCAN", "program": "dft", "energy_above_hull_meV_per_atom": 130}, "notes_on_the_results": {"notes": ["By their coarse meshes of k-points, the list's energies can be several meV off.", "The polarisation is averaged over about 0.1 eV, and is negative since it favours the minority spin.", "Spins are opposed in all of the Co3–V pairs at 2.49 Å and in all of the Co1–V pairs at 2.52 Å.", "This is the lowest state found from 36 collinear starts. The list's distances and energies, per V or Co atom, are from rougher runs with fewer k-points, on the structure relaxed from parallel spins. Some spins of a parallel start turned over by themselves, so there is no relaxed parallel state to compare with. The list leaves out further states, from +80 up."]}}